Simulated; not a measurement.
{"formula": "GaAlSb2", "space_group": "P-4m2", "property": "a dopant's or impurity's charge states, levels and formation energy", "of": {"defect": "Na on Al's site"}, "series": ["Guests on Al's site in GaAlSb2 (P-4m2)", "Na on Al's site in different crystals"], "results": {"r²SCAN+rVV10": {"method": {"name": "r²SCAN+rVV10 supercell at one k-point, searched from several starting structures in PBEsol, corrected for its size, and set against HSE06's band edges, with the energies of the states that are stable or nearly so from a larger supercell of 96 atoms at four k-points", "program": "VASP 6.6.1 for the supercells and the alignment of the band edges, and our DFT code for the host's permittivities, gap in HSE06 and competing phases, with our own scripts for the search, the relaxations and the size correction", "known_error": "As it's run here, against 16 measured levels of s and p elements on a site (12 in Si or Ge), this method was 0.09 eV off on average, or 7% of the gap (34% at worst), where guessing mid-gap is 31% off. That passed our mark. It gave no value for 2 more. The tests of the method as it's run here weren't blind: the calculation, and our rules for which values count, were refined after results on those cases had been seen, though nothing was fitted to them. Formation energies were checked only for 8 interstitial 3d metals in Si, and were 0.43 eV (16%) from measured ones on average, and mostly too low.", "formation_energies": "They are VASP's, all raised by 0.04 eV, which is our DFT code's difference from it on single points at a charge of −2, each with its own elements. That is because VASP's PAW files here are lighter."}, "values": {"host_band_gap_in_HSE06_eV": 1.09, "stable_charges": [0, -1, -2], "further_charges_may_be_stable": true, "transition_levels": [{"charges": "0/-1", "above_valence_band_eV": 0.08, "below_conduction_band_eV": 1.01, "kind": "probably a shallow acceptor"}, {"charges": "-1/-2", "above_valence_band_eV": 0.42, "below_conduction_band_eV": 0.67}], "formation_energy_with_fermi_level_at_valence_band_top_eV": {"0": 2.79, "-1": 2.87, "-2": 3.29}, "formation_energy_with_fermi_level_in_mid_gap_eV": 2.2, "growth_for_these_energies": {"favours_the_defect": "most", "chemical_potentials_from_elements_at_0_K_eV": {"Na": -0.88, "Al": -0.48}, "in_equilibrium_with": ["elemental Sb", "solid AlSb from the Materials Project", "solid Na₇Al₂Sb₅ from the Materials Project"]}, "unpaired_electrons": {"0": 0, "-1": 1, "-2": 0}}, "bader_charges": {"method": "Bader's partition of r²SCAN+rVV10's density in our DFT code, on VASP's structures and spins, in units of e. They are usually much smaller than formal charges.", "by_the_cell's_charge": {"0": {"guest": 0.78, "atom_that_it_replaces": 1.84, "nearest_neighbours": [{"element": "Sb", "count": 4, "mean_charge": -0.89, "in_the_perfect_crystal": -1.12}]}, "−1": {"guest": 0.76, "atom_that_it_replaces": 1.84, "nearest_neighbours": [{"element": "Sb", "count": 4, "mean_charge": -0.96, "in_the_perfect_crystal": -1.12}]}, "−2": {"guest": 0.76, "atom_that_it_replaces": 1.84, "nearest_neighbours": [{"element": "Sb", "count": 4, "mean_charge": -1.02, "in_the_perfect_crystal": -1.12}]}}}, "second_code": {"method": "Our DFT code repeated the stable states in r²SCAN+rVV10 as single points on VASP's structures and spins, with its own PAW files and its own energies of the elements. It then searched each for a lower electronic state, with the spin free and the atoms held. The structures, the band edges, any change in a larger supercell and any hydrogen-like estimate are taken from the first calculation, so those aren't checked.", "levels_above_valence_band": {"(0/−1)": {"VASP_eV": 0.08, "dft_eV": 0.08, "difference_as_percent_of_the_gap": -0.1}, "(−1/−2)": {"VASP_eV": 0.42, "dft_eV": 0.42, "difference_as_percent_of_the_gap": -0.1}}, "formation_energy_from_the_elements_in_mid_gap": {"VASP_eV": 1.75, "dft_eV": 1.8, "difference_as_percent": 2.5}, "search_by_charge": {"0": "It found no state more than 0.05 eV lower.", "−1": "It found no state more than 0.05 eV lower.", "−2": "It found no state more than 0.05 eV lower."}}}, "HSE06": {"method": {"name": "HSE06 supercell at one k-point, with the atoms relaxed from where r²SCAN+rVV10 left them after a search in PBEsol, and corrected for its size, with r²SCAN+rVV10's changes of energy in a larger supercell of 96 atoms at four k-points", "program": "Our DFT code, after the semilocal runs in VASP 6.6.1, with our own scripts for the search, the relaxations and the size correction", "known_error": "As it's run here, against 18 measured levels of s and p elements on a site (13 in Si or Ge), this method was 0.08 eV off on average, or 9% of the gap (36% at worst), and mostly too high, where guessing mid-gap is 32% off. That passed our mark. The tests of the method as it's run here weren't blind: the calculation, and our rules for which values count, were refined after results on those cases had been seen, though nothing was fitted to them."}, "values": {"host_band_gap_eV": 1.09, "stable_charges": [0, -1, -2], "further_charges_may_be_stable": true, "transition_levels": [{"charges": "0/-1", "above_valence_band_eV": 0.15, "below_conduction_band_eV": 0.94, "doubt": "Its hole may be widely spread, which in so small a cell makes it too deep"}, {"charges": "-1/-2", "above_valence_band_eV": 0.53, "below_conduction_band_eV": 0.56, "doubt": "Its hole may be widely spread, which in so small a cell makes it too deep"}]}, "second_code": {"method": "For a random sample, VASP repeated this study in HSE06 with its own PAW files, from the same structures of r²SCAN's, which it relaxed. It shares the host's gap, the step from the supercell's k-point to the valence-band top, the permittivity and r²SCAN's changes in a larger supercell. It tried only the spins that r²SCAN had, and made no search for a lower state.", "levels_above_valence_band": {"(0/−1)": {"dft_eV": 0.15, "VASP_eV": 0.16, "difference_as_percent_of_the_gap": 0.7}, "(−1/−2)": {"dft_eV": 0.53, "VASP_eV": 0.55, "difference_as_percent_of_the_gap": 1.6}}, "formation_energy_from_the_elements_in_mid_gap": {"dft_eV": 1.96, "VASP_eV": 2.06, "difference_as_percent": 4.9}}}, "DD-RSH-CAM": {"method": {"name": "DD-RSH-CAM supercell at one k-point, with the atoms relaxed from where r²SCAN+rVV10 left them after a search in PBEsol, and corrected for its size, with r²SCAN+rVV10's changes of energy in a larger supercell of 96 atoms at four k-points", "program": "Our DFT code, after the semilocal runs in VASP 6.6.1, with our own scripts for the search, the relaxations and the size correction", "known_error": "As it's run here, against 16 measured levels of s and p elements on a site (13 in Si or Ge), this method was 0.10 eV off on average, or 10% of the gap (42% at worst), and mostly too high, where guessing mid-gap is 31% off. That passed our mark. It gave no value for 2 more. The tests of the method as it's run here weren't blind: the calculation, and our rules for which values count, were refined after results on those cases had been seen, though nothing was fitted to them."}, "values": {"host_band_gap_eV": 1.16, "stable_charges": [0, -1, -2], "further_charges_may_be_stable": true, "transition_levels": [{"charges": "0/-1", "above_valence_band_eV": 0.23, "below_conduction_band_eV": 0.93, "doubt": "Its hole may be widely spread, which in so small a cell makes it too deep"}, {"charges": "-1/-2", "above_valence_band_eV": 0.57, "below_conduction_band_eV": 0.6, "doubt": "Its hole may be widely spread, which in so small a cell makes it too deep"}]}, "second_code": {"method": "For a random sample, VASP repeated this study in DD-RSH-CAM with its own PAW files, from the same structures of r²SCAN's, which it relaxed. It shares the host's gap, the step from the supercell's k-point to the valence-band top, the permittivity and r²SCAN's changes in a larger supercell. It tried only the spins that r²SCAN had, and made no search for a lower state."}}}, "formation_energy_from_the_elements_in_mid_gap": {"about": "The guest comes from its element at 0 K, and any atom that it replaces returns to its own, so no compound limits their chemical potentials. The Fermi level is in the middle of HSE06's gap, and each method has its own lowest charge there. The elements have r²SCAN's structures and magnetic orders in each method, but for weak moments and moves worth under 0.05 eV, and any change that r²SCAN found in a larger supercell is added in each. Unless it's noted otherwise, the r²SCAN and rev-vdW-DF2 values are VASP's, shifted by our DFT code's difference from it on single points in r²SCAN. The HSE06 value comes from the same code and supercells as its levels, with no dispersion forces. The rev-vdW-DF2 value comes from single points in VASP on r²SCAN's structures and spins, at each charge within 0.5 eV of the lowest in r²SCAN. HSE06's and rev-vdW-DF2's formation energies haven't been checked against measurements.", "r²SCAN+rVV10": {"program": "VASP, shifted towards our DFT code", "charge": -2, "energy_eV": 1.8}, "HSE06": {"program": "our DFT code", "charge": -2, "energy_eV": 1.96, "by_charge_with_fermi_level_at_valence_band_top_eV": {"0": 2.37, "−1": 2.52, "−2": 3.05}}, "rev-vdW-DF2": {"program": "VASP, shifted towards our DFT code", "charge": -2, "energy_eV": 1.83}, "agreement": {"on_the_sign": "they agree", "spread_eV": 0.16, "spread_as_percent_of_the_mean_size": 9}}, "explaining_quantities": {"about": "These are for the first supercell, and the charges that came out stable, except those whose energy is only an estimate. Each functional relaxes from the last one's structure, and stops once it's predicted to gain under 8 meV more (16 in r²SCAN, after its first step), so distances may be a few hundredths of an Å off its own minimum, or still the last one's. One k-point can split bonds that should be equal, by as much as 6% for a soft centre in a narrow gap, and so a splitting of that size doesn't show a real distortion. A guest's move off its site may be false too. Orbitals are Kohn–Sham ones at the supercell's one k-point, which misses the band edges, and count from that functional's own valence-band top with no correction for the cell's charge, so they aren't transition levels. The nearest atoms needn't all be bonded.", "host_band_edges_on_r²SCAN+rVV10's_structure_with_the_mean_potentials_aligned": {"r²SCAN+rVV10": {"valence_band_top_eV": 0.0, "conduction_band_bottom_eV": 0.73}, "HSE06": {"valence_band_top_eV": -0.23, "conduction_band_bottom_eV": 0.86}}, "host_static_permittivity_in_r²SCAN_principal_values": [13.6, 13.6, 13.6], "r²SCAN+rVV10": {"moments_and_shares": "within VASP's atomic spheres", "nearest_atoms_of_the_replaced_atom_Å": {"Sb": [2.66, 2.66, 2.66, 2.66]}, "by_charge": {"0": {"nearest_atoms_Å": {"Sb": [2.83, 2.84, 2.91, 2.91]}, "guest_off_its_site_Å": 0.61, "largest_move_of_a_host_atom_Å": 0.76, "the_cell's_moment_μB": 0, "highest_filled_orbital": {"eV": -0.17, "percent_on_the_guest": 1}, "lowest_empty_orbital": {"eV": 0.17, "percent_on_the_guest": 1}}, "-1": {"no_atom_moved_in_this_functional": true, "nearest_atoms_Å": {"Sb": [2.81, 2.82, 2.82, 2.83]}, "guest_off_its_site_Å": 0.21, "largest_move_of_a_host_atom_Å": 0.37, "the_cell's_moment_μB": 1, "moment_on_the_guest_μB": 0.01, "highest_filled_orbital": {"eV": 0.04, "percent_on_the_guest": 1}, "lowest_empty_orbital": {"eV": 0.28, "percent_on_the_guest": 1}}, "-2": {"no_atom_moved_in_this_functional": true, "nearest_atoms_Å": {"Sb": [2.78, 2.79, 2.79, 2.8]}, "guest_off_its_site_Å": 0.02, "largest_move_of_a_host_atom_Å": 0.15, "the_cell's_moment_μB": 0, "highest_filled_orbital": {"eV": 0.17, "percent_on_the_guest": 1}, "lowest_empty_orbital": {"eV": 1.51, "percent_on_the_guest": 0}}}}, "HSE06": {"moments_and_shares": "Hirshfeld's and Voronoi's, in our DFT code", "nearest_atoms_of_the_replaced_atom_Å": {"Sb": [2.65, 2.65, 2.66, 2.66]}, "by_charge": {"0": {"nearest_atoms_Å": {"Sb": [2.85, 2.85, 2.89, 2.91]}, "guest_off_its_site_Å": 0.57, "largest_move_of_a_host_atom_Å": 0.75, "the_cell's_moment_μB": 0, "highest_filled_orbital": {"eV": -0.18, "percent_on_the_guest": 5}, "lowest_empty_orbital": {"eV": 0.35, "percent_on_the_guest": 4}}, "-1": {"nearest_atoms_Å": {"Sb": [2.83, 2.83, 2.84, 2.84]}, "guest_off_its_site_Å": 0.22, "largest_move_of_a_host_atom_Å": 0.4, "the_cell's_moment_μB": 1, "moment_on_the_guest_μB": 0.04, "highest_filled_orbital": {"eV": 0.01, "percent_on_the_guest": 3}, "lowest_empty_orbital": {"eV": 0.51, "percent_on_the_guest": 6}}, "-2": {"nearest_atoms_Å": {"Sb": [2.79, 2.8, 2.8, 2.81]}, "guest_off_its_site_Å": 0.01, "largest_move_of_a_host_atom_Å": 0.16, "the_cell's_moment_μB": 0, "highest_filled_orbital": {"eV": 0.14, "percent_on_the_guest": 4}, "lowest_empty_orbital": {"eV": 1.89, "percent_on_the_guest": 1}}}}, "DD-RSH-CAM": {"moments_and_shares": "Hirshfeld's and Voronoi's, in our DFT code", "nearest_atoms_of_the_replaced_atom_Å": {"Sb": [2.65, 2.65, 2.65, 2.65]}, "by_charge": {"0": {"nearest_atoms_Å": {"Sb": [2.84, 2.84, 2.88, 2.91]}, "guest_off_its_site_Å": 0.59, "the_cell's_moment_μB": 0, "highest_filled_orbital": {"eV": -0.18, "percent_on_the_guest": 5}, "lowest_empty_orbital": {"eV": 0.44, "percent_on_the_guest": 4}}, "-1": {"nearest_atoms_Å": {"Sb": [2.82, 2.82, 2.83, 2.83]}, "guest_off_its_site_Å": 0.22, "largest_move_of_a_host_atom_Å": 0.4, "the_cell's_moment_μB": 1, "moment_on_the_guest_μB": 0.03, "highest_filled_orbital": {"eV": 0.03, "percent_on_the_guest": 3}, "lowest_empty_orbital": {"eV": 0.57, "percent_on_the_guest": 6}}, "-2": {"nearest_atoms_Å": {"Sb": [2.78, 2.79, 2.79, 2.8]}, "guest_off_its_site_Å": 0.02, "largest_move_of_a_host_atom_Å": 0.15, "the_cell's_moment_μB": 0, "highest_filled_orbital": {"eV": 0.15, "percent_on_the_guest": 4}, "lowest_empty_orbital": {"eV": 1.89, "percent_on_the_guest": 1}}}}}, "structure": {"host": {"relaxed_in": "r²SCAN+rVV10", "relaxed_by": "our DFT code", "cell": {"a": 4.338, "c": 6.129}, "sites": [["Ga", "1a", 0, 0, 0], ["Al", "1c", 0.5, 0.5, 0.5], ["Sb", "2g", 0, 0.5, 0.2487]], "starting_structure": "an ordered model of a disordered alloy, made by putting other elements into a structure from the Materials Project or the Crystallography Open Database and relaxing it with the learned potential PET-OMat"}, "defect_in_r²SCAN+rVV10": {"supercell_vectors_Å": [[-4.338, -8.677, -6.129], [4.338, -8.677, 6.129], [-8.677, 4.338, 6.129]], "the_16_nearest_atoms_from_the_guest_by_charge_Å": {"0": [["Sb", -0.14, 2.29, 1.65], ["Sb", 2.01, -0.51, -1.94], ["Sb", -2.2, -0.5, -1.83], ["Sb", -0.12, -2.64, 1.22], ["Al", -0.12, 3.89, -0.43], ["Ga", 2.15, 1.78, 2.81], ["Ga", -2.42, 1.75, 2.79], ["Al", 4.13, -0.48, -0.39], ["Ga", 2.01, -2.69, 2.71], ["Ga", 2.07, 1.61, -3.47], ["Ga", -2.29, -2.66, 2.68], ["Ga", -2.32, 1.61, -3.41], ["Al", -4.44, -0.49, -0.47], ["Sb", 4.19, 1.71, 1.16], ["Sb", 2.05, -0.48, 4.22], ["Sb", 2.04, 3.83, -1.96]], "-1": [["Sb", -2.19, -0.16, -1.76], ["Sb", 2.2, -0.14, -1.76], ["Sb", 0.01, 2.31, 1.62], ["Sb", -0.01, -2.39, 1.5], ["Al", -0.02, 4.2, -0.19], ["Ga", -2.21, 2.1, 2.96], ["Ga", 2.21, 2.13, 2.98], ["Al", 4.31, -0.1, -0.2], ["Ga", 2.16, -2.35, 2.93], ["Al", -4.33, -0.15, -0.27], ["Ga", -2.18, -2.35, 2.95], ["Ga", 2.21, 1.99, -3.27], ["Ga", -2.24, 1.98, -3.26], ["Al", 0.04, -4.42, -0.15], ["Ga", 2.23, -2.27, -3.26], ["Ga", -2.23, -2.28, -3.27]], "-2": [["Sb", 0.0, -2.25, 1.64], ["Sb", -2.25, 0.0, -1.65], ["Sb", 0.02, 2.27, 1.63], ["Sb", 2.27, 0.02, -1.64], ["Al", 0.03, -4.3, 0.05], ["Al", -0.03, 4.32, 0.04], ["Al", 4.34, 0.05, -0.03], ["Al", -4.34, 0.0, -0.1], ["Ga", -2.15, -2.2, 3.1], ["Ga", 2.14, -2.22, 3.1], ["Ga", -2.14, 2.25, 3.07], ["Ga", 2.24, -2.13, -3.1], ["Ga", -2.24, 2.15, -3.1], ["Ga", 2.22, 2.17, -3.11], ["Ga", -2.25, -2.13, -3.11], ["Ga", 2.15, 2.29, 3.11]]}}}, "notes": {"on all the methods": ["Charges from 0 to −2 were calculated, in a supercell of 48 atoms whose images lie 11.5 Å apart. There, at one mean-value k-point, away from Γ, VASP relaxed 46 defect structures with PBEsol, and then, with r²SCAN+rVV10, the best at each charge that the defect held. A relaxation stops, often at its first step in the second functional, once it is predicted to gain under 4 meV more in the first or 8 meV in the second (16 after its first step), and that gain is counted. One that runs out of steps may have up to 50 meV left. The size correction (after Kumagai and Oba) uses a static permittivity of 13.6. Of the structures in PBEsol, 28 began from random distortions, at charges of 0, −1 and −2. Where PBEsol left other forms near the best there, the lowest few were relaxed in r²SCAN+rVV10 too. Last, three in PBEsol began from the best structure of a nearby charge. That stage found no clearly lower state that is counted. Since the first supercell's size can decide between close structures, six more of them, at charges of 0 and −1, were relaxed in r²SCAN+rVV10 in a larger one too. For the charge −1 such a structure lies 0.11 eV (10% of HSE06's gap) below the earlier choice there, and about level with it in the first supercell. It takes that one's place in both cells. A structure that was replaced didn't go on to the hybrids, in which it could be the lower.", "No run was made at a positive charge, since the search stops where PBEsol shows no level of the defect's own for more holes, so such a state isn't ruled out.", "This Na has no valence electron left to give once the defect's charge is −2, so at 0 the further holes are on the host's atoms.", "Only the nearest neighbours are listed, so longer bonds may be left out.", "Every value leaves out spin–orbit coupling, which in r²SCAN+rVV10 narrows the host's gap by 0.21 eV (28%).", "The host was relaxed with its symmetry kept. On a coarser k-mesh that both codes took, VASP's gap with the supercell's PAW files differs from our DFT code's in HSE06 by +0.032 eV (+2.9%), and in DD-RSH-CAM by +0.132 eV (+11.2%). The conduction-band bottom is set by our DFT code's gap, so depths below it from VASP's cells would change by as much against VASP's own.", "DD-RSH-CAM's share of exact exchange comes from the electronic permittivity in r²SCAN, and wasn't made self-consistent. Fitted to the screening in the random-phase approximation on r²SCAN's bands, its inverse range is 1.15 Å⁻¹.", "The search can still miss a lower structure. In 91 settled defects of a random sample, twelve further random starting structures at each charge that they held lowered the least energy at some Fermi level by over 0.1 eV in 11, in r²SCAN's first supercell. The median of those falls was 0.4 eV (17% of the gap), and the largest 1.9 eV. Counting unstable charges too, 27 of 424 states fell by over 0.1 eV. This record's values include no such further random structures.", "To scale any error here, 0.1 eV is 9.1% of this crystal's gap in HSE06. The tests and other runs of ours that the methods' notes cite mostly used earlier builds of the programs."], "on r²SCAN+rVV10": ["Aligned by the mean electrostatic potential, HSE06's valence-band top lies 0.23 eV below r²SCAN+rVV10's, and its conduction-band bottom 0.13 eV above r²SCAN+rVV10's, whose gap is 0.73 eV with the supercell's settings. Unless it is said below, a deep level stays put while those edges move, so its depth changes by that edge's shift.", "With r²SCAN+rVV10, VASP also relaxed the states that are stable or nearly so in a larger supercell, of 96 atoms whose images lie 15.0 Å apart, and corrected them likewise. That changed their energies by +0.16 eV at 0, +0.08 eV at −1 and +0.01 eV at −2. In that cell they and the perfect crystal were last relaxed with four k-points in place of one, which by itself changed their energies by up to 0.01 eV, except that a state with a trapped or a widely spread carrier kept one, and takes that change from a state without it. The results include those changes, while the structures and the relaxation that follows a capture are the first cell's. Any other charge takes the change of the nearest one that was repeated, or of that one's earlier structure where the larger cell chose another. Counting from the valence-band top, and with the structures that the larger cell chose, the first cell alone gave (0/−1) at 0.16 eV; (−1/−2) at 0.50 eV.", "At a charge of 0 and −1 the hole has a wide orbital made of the band's own states, so that hole's energy is counted from the valence-band top, and moves with it from r²SCAN to HSE06.", "At a charge of −2, it has 4 Sb at 2.79 Å, where Al had 4 Sb at 2.66 Å. At a charge of −1, with one unpaired electron and 42% of the atoms' spin on two Sb, it has 4 Sb at 2.82 Å, where Al had 4 Sb at 2.66 Å. At a charge of 0, it has 4 Sb at 2.83 to 2.91 Å, where Al had 4 Sb at 2.66 Å, and lies 0.6 Å off the site, and one Sb atom has moved 0.8 Å away from the defect's site.", "These energies put the crystal 4 meV per atom above its competing phases of other formulas, which is within the functional's error, so it is taken as level with them, which narrows the chemical potentials' range or fixes them.", "The following capture's numbers are only for information, and aren't settled, since a carrier has a wide orbital, which so small a cell confines. At a charge of −1 the defect can capture an electron from the conduction-band bottom, which frees 0.67 eV. The atoms then move, by 3.4 amu^½ Å in mass-weighted distance, and give 0.10 eV to phonons, so the emission peaks at 0.57 eV. By the forces that set off that motion, the phonons' mean energy is 23 meV, and so the Huang–Rhys factor is 4.5. That makes the band 0.12 eV wide at half its height in the cold, and 0.18 eV at 300 K. The two states' parabolas cross 0.77 eV up, which is the classical barrier to capture without light. Any error in HSE06's gap passes into these energies.", "The level (0/−1) is probably shallow, since nearly all of its depth is the correction for the cell's size.", "The chemical potentials rest on energies at 0 K in r²SCAN+rVV10, by our DFT code, of the elements, the host and any competing phases, each relaxed within its symmetry and searched for lower magnetic states in small cells. Those phases were picked from lists of known and predicted crystals by earlier calculations and learned potentials' estimates, so one may have been missed. Unmeasured cells that seem to be only the host with a little of the guest weren't counted."], "on HSE06": ["Our DFT code then relaxed the perfect cell and four of the defect's structures in HSE06, on the same lattice but without dispersion forces. The perfect cell's atoms moved by up to 0.01 Å, which gained 0.00 eV, and the defect's structures were given the same moves beforehand. The valence-band top and the gap of 1.09 eV are HSE06's by our DFT code for the crystal's own cell, whose atoms were relaxed likewise, but on a k-mesh and with its symmetry kept. That hardly changed the gap.", "A carrier is widely spread in the hybrid. In so small a cell such a hole's exchange with itself and the size correction tend to make its level too deep, and it may really be shallow.", "At each structure's end our DFT code searched for a lower electronic state, with the net spin free. The atoms were held in that search, so it can miss a state that is lower only once they have moved. For the states that count it found none more than 0.03 eV lower.", "With r²SCAN+rVV10, VASP also relaxed the states that are stable or nearly so in a larger supercell, of 96 atoms whose images lie 15.0 Å apart, and corrected them likewise. That changed their energies by +0.16 eV at 0, +0.08 eV at −1 and +0.01 eV at −2. In that cell they and the perfect crystal were last relaxed with four k-points in place of one, which by itself changed their energies by up to 0.01 eV, except that a state with a trapped or a widely spread carrier kept one, and takes that change from a state without it. HSE06 wasn't run in that cell, and its energies at those charges are given the same changes. Any other charge takes the change of the nearest one that was repeated, or of that one's earlier structure where the larger cell chose another.", "As the Fermi level rises through the gap, the defect's charge goes from 0 to −1, then −2. (0/−1) lies 0.15 eV above the valence-band top and 0.94 eV below the conduction-band bottom. (−1/−2) lies 0.53 eV above the valence-band top and 0.56 eV below the conduction-band bottom. No positive state was found to be stable in the gap.", "Counting from the valence-band top, the study from r²SCAN+rVV10's energies, in the same gap, has (0/−1) at 0.08 eV; (−1/−2) at 0.42 eV.", "At a charge of −2, it has 4 Sb at 2.80 Å, where Al had 4 Sb at 2.66 Å. At a charge of −1, with one unpaired electron and 33% of the atoms' spin on one Sb, it has 4 Sb at 2.83 Å, where Al had 4 Sb at 2.66 Å. At a charge of 0, it has 4 Sb at 2.85 to 2.91 Å, where Al had 4 Sb at 2.66 Å, and lies 0.6 Å off the site, and one Sb atom has moved 0.8 Å away from the defect's site.", "The defect's own relaxation in HSE06 gained 0.02 eV at 0, 0.02 eV at −1 and 0.00 eV at −2. At a charge of 0 and −1 a carrier has a wide orbital, which in so small a cell gains up to 0.09 eV too much by exchange with itself, so it may be bound that much less.", "The following capture's numbers are only for information, and aren't settled, since a carrier has a wide orbital, which so small a cell confines. At a charge of −1 the defect can capture an electron from the conduction-band bottom, which frees 0.56 eV. The atoms then move, by 3.6 amu^½ Å in mass-weighted distance, and give 0.13 eV to phonons, so the emission peaks at 0.43 eV. Of that relaxation, 0.03 eV is the correction for the cell's size, mostly for the ions' polarisation beyond it. The motion and its forces are only those within the cell. By the forces that set off that motion, the phonons' mean energy is 23 meV, and so the Huang–Rhys factor is 5.8. That makes the band 0.13 eV wide at half its height in the cold, and 0.20 eV at 300 K. The two states' parabolas cross 0.34 eV up, which is the classical barrier to capture without light. Any error in HSE06's gap passes into these energies.", "The search can miss holes that are trapped on separate anions, and the hybrid was given a further start for them only where its notes say so, on one choice of atoms. So a state with several holes may lie lower than any here, by some tenths of an eV or more, which would move or add levels on the valence band's side."], "on DD-RSH-CAM": ["Our DFT code then relaxed the perfect cell and four of the defect's structures in DD-RSH-CAM, on the same lattice but without dispersion forces. The perfect cell's atoms moved by up to 0.02 Å, which gained 0.02 eV, and the defect's structures were given the same moves beforehand. The valence-band top and the gap of 1.16 eV are DD-RSH-CAM's by our DFT code for the crystal's own cell, whose atoms were relaxed likewise, but on a k-mesh and with its symmetry kept. That narrowed the gap by 0.01 eV. DD-RSH-CAM's share of exact exchange falls from 100% at short range to 8% at long range, which is the inverse of the crystal's electronic permittivity, and is half way between at 0.4 Å.", "A carrier is widely spread in the hybrid. In so small a cell such a hole's exchange with itself and the size correction tend to make its level too deep, and it may really be shallow.", "At each structure's end our DFT code searched for a lower electronic state, with the net spin free. The atoms were held in that search, so it can miss a state that is lower only once they have moved. For the states that count it found none more than 0.03 eV lower.", "With r²SCAN+rVV10, VASP also relaxed the states that are stable or nearly so in a larger supercell, of 96 atoms whose images lie 15.0 Å apart, and corrected them likewise. That changed their energies by +0.16 eV at 0, +0.08 eV at −1 and +0.01 eV at −2. In that cell they and the perfect crystal were last relaxed with four k-points in place of one, which by itself changed their energies by up to 0.01 eV, except that a state with a trapped or a widely spread carrier kept one, and takes that change from a state without it. DD-RSH-CAM wasn't run in that cell, and its energies at those charges are given the same changes. Any other charge takes the change of the nearest one that was repeated, or of that one's earlier structure where the larger cell chose another.", "As the Fermi level rises through the gap, the defect's charge goes from 0 to −1, then −2. (0/−1) lies 0.23 eV above the valence-band top and 0.93 eV below the conduction-band bottom. (−1/−2) lies 0.57 eV above the valence-band top and 0.60 eV below the conduction-band bottom. No positive state was found to be stable in the gap.", "Counting from the valence-band top, the study from r²SCAN+rVV10's energies, in HSE06's gap of 1.1 eV, has (0/−1) at 0.08 eV; (−1/−2) at 0.42 eV. That puts (0/−1) 1.01 eV and (−1/−2) 0.67 eV below HSE06's conduction-band bottom.", "At a charge of −2, it has 4 Sb at 2.79 Å, where Al had 4 Sb at 2.65 Å. At a charge of −1, with one unpaired electron and 43% of the atoms' spin on two Sb, it has 4 Sb at 2.82 Å, where Al had 4 Sb at 2.65 Å. At a charge of 0, it has 4 Sb at 2.84 to 2.91 Å, where Al had 4 Sb at 2.65 Å, and lies 0.6 Å off the site, and one Sb atom has moved 0.8 Å away from the defect's site.", "The defect's own relaxation in DD-RSH-CAM gained 0.01 eV at 0, 0.01 eV at −1 and 0.00 eV at −2. At a charge of 0 and −1 a carrier has a wide orbital, which in so small a cell gains up to 0.14 eV too much by exchange with itself, so it may be bound that much less.", "The following capture's numbers are only for information, and aren't settled, since a carrier has a wide orbital, which so small a cell confines. At a charge of −1 the defect can capture an electron from the conduction-band bottom, which frees 0.60 eV. The atoms then move, by 3.6 amu^½ Å in mass-weighted distance, and give 0.12 eV to phonons, so the emission peaks at 0.47 eV. Of that relaxation, 0.02 eV is the correction for the cell's size, mostly for the ions' polarisation beyond it. The motion and its forces are only those within the cell. By the forces that set off that motion, the phonons' mean energy is 23 meV, and so the Huang–Rhys factor is 5.3. That makes the band 0.13 eV wide at half its height in the cold, and 0.19 eV at 300 K. The two states' parabolas cross 0.46 eV up, which is the classical barrier to capture without light. Any error in DD-RSH-CAM's gap passes into these energies."]}, "run_times": ["HSE06 single point, with a search for lower states, in our DFT code, 2 runs (48 atoms): 48 to 141 s each on 8 vCPUs (AMD EPYC).", "HSE06 relaxation, with a search for lower states, in our DFT code, 5 runs (48 atoms): 88 to 597 s each on 8 vCPUs (AMD EPYC, Intel Xeon).", "HSE06 band edges of the host in our DFT code (4 atoms): 7 s on 16 vCPUs (AMD EPYC).", "HSE06 relaxation of the host's own cell in our DFT code (4 atoms): 20 s on 8 vCPUs (Intel Xeon).", "HSE06 band edges of the host in our DFT code (4 atoms): 28 s on 8 vCPUs (Intel Xeon).", "DD-RSH-CAM single point, with a search for lower states, in our DFT code, 2 runs (48 atoms): 122 to 301 s each on 8 vCPUs (AMD EPYC, Intel Xeon).", "DD-RSH-CAM relaxation, with a search for lower states, in our DFT code, 5 runs (48 atoms): 146 to 2,079 s each on 8 vCPUs (AMD EPYC, Intel Xeon).", "DD-RSH-CAM band edges of the host in our DFT code (4 atoms): 7 s on 16 vCPUs (AMD EPYC).", "DD-RSH-CAM relaxation of the host's own cell in our DFT code (4 atoms): 11 s on 8 vCPUs (AMD EPYC).", "DD-RSH-CAM band edges of the host in our DFT code (4 atoms): 43 s on 8 vCPUs (Intel Xeon).", "HSE06 single point of a reference in our DFT code, 2 runs (1 atoms): 11 to 14 s each on 8 vCPUs (AMD EPYC).", "r²SCAN+rVV10 single point, with a search for lower states, in our DFT code, 4 runs (48 atoms): 34 to 84 s each on 8 vCPUs (AMD EPYC).", "r²SCAN+rVV10 single point of a reference in our DFT code, 2 runs (1 atoms): 4 to 8 s each on 8 vCPUs (AMD EPYC, Intel Xeon)."]}